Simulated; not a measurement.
{"formula": "La8CoCu2", "space_group": "C2/m", "property": "relaxed structure and formation energy", "method": {"name": "r²SCAN", "program": "dft", "known_error": "On alloys and other crystals with few anions or none in our tests, it missed measured formation enthalpies by 0.05 eV per atom and volumes by 1.5% on average. Its competing phases and elements may have used any of our builds. Put on one zero, their energies agreed within 0.13 meV per atom in nine of ten, but about one magnetic run in fifty ended in another state."}, "notes": ["A learned potential took the relaxation's first steps, and DFT finished it. No distortion of lower symmetry was looked for, except any that an order of spins or orbitals brings, so the crystal may be unstable against one.", "The hull is built from a list of measured and predicted phases of these elements, in the same method. Most of those were relaxed by a learned potential and then loosely by DFT, which in a few left the potential's cell as it was.", "In our tests the cohesive energies of 22 transition metals missed by 0.4 eV per atom on average, and a compound carries its elements' errors in proportion.", "The states at the Fermi level are averaged over about 0.1 eV.", "A label such as La1 counts that element's sites, in the structure's order.", "The formation energy is relative to double hcp La, ferromagnetic fcc Co (lower in r²SCAN than its usual form) and fcc Cu.", "Our list of phases has no other structure of this formula, so none was compared.", "r²SCAN puts the magnetic metals Cr, Fe and Co too low in energy beside many of their compounds, so one that has been made can seem unstable, most of all where that element is among its competing phases. In our tests, the formation energies of CoSb, Co₂P, Zr₂Co, HfCo₂, FeGe, FeSi and Cr₃Si lay about 0.1 to 0.2 eV per atom above measured ones, but those of Pt's alloys with Cr or Fe (CrPt₃, FePt, FePt₃ and Fe₃Pt) lay about as far below."], "caution": "Some of these results are doubtful; see the notes after them.", "values": {"formation_energy_eV_per_atom": -0.033, "energy_above_hull_meV_per_atom": 53, "cohesive_energy_eV_per_atom": 4.03, "band_gap_eV": 0.0, "states_at_fermi_level_per_eV_per_atom": 0.98, "unenhanced_sommerfeld_coefficient_mJ_per_K2_per_mol_of_atoms": 2.32, "density_g_per_cm3": 6.26, "volume_Å3_per_atom": 31.26, "magnetic_order": "ferromagnetic", "kind_of_order_is_decided_in_this_method": false, "net_moment_μB_per_formula_unit": 1.11, "dimensions_of_bonding": 3, "is_polar": false, "nearest_neighbours_Å": {"La–Co": 2.66, "La–Cu": 2.92}, "neighbours": {"La1": "2 Cu at 3.07 Å (80° apart) and 10 La at 3.57 to 3.94 Å [distorted cuboctahedron]", "La2": "1 Co at 2.98 Å, 2 Cu at 3.10 Å and 7 La at 3.73 to 3.94 Å", "La3": "2 Cu at 2.92 Å (85° apart) and 10 La at 3.60 to 3.94 Å [1 more Cu at 3.92 Å]", "La4": "2 Co at 2.66 Å (95° apart), 1 Cu at 3.23 Å and 9 La at 3.58 to 3.94 Å", "Co": "6 La (4 at 2.66 and 2 at 2.98 Å) [octahedron, uneven bonds, angles 85 to 95°]", "Cu": "7 La at 2.92 to 3.23 Å"}, "shortest_distances_of_other_pairs_Å": {"Co–Co": 3.94, "Cu–Cu": 3.94}, "lowest_mixture_of_other_formulas": [{"formula": "La2Cu", "space_group": "Pnma", "share_of_atoms": 0.545, "formation_energy_eV_per_atom": -0.115, "structure_is_by_analogy": true}, {"formula": "La4Co", "space_group": "I4_1/amd", "share_of_atoms": 0.455, "formation_energy_eV_per_atom": -0.05, "structure_is_from": "Alexandria"}], "energy_above_that_mixture_meV_per_atom": 53}, "structure": {"cell": {"a": 19.156, "b": 3.936, "c": 9.131, "beta": 92.5}, "sites": [["La", "4i", 0.0932, 0, 0.5062], ["La", "4i", 0.1553, 0, 0.9905], ["La", "4i", 0.2681, 0, 0.6678], ["La", "4i", 0.4976, 0, 0.8038], ["Co", "2a", 0, 0, 0], ["Cu", "4i", 0.3392, 0, 0.2717]], "relaxed_in": "r²SCAN", "before_relaxation": {"source": "a calculated one from the Alexandria database", "space_group": "C2/m", "cell": {"a": 18.874, "b": 3.939, "c": 9.157, "beta": 93.29}, "sites": [["La", "4i", 0.0924, 0, 0.5084], ["La", "4i", 0.1548, 0, 0.9915], ["La", "4i", 0.2719, 0, 0.6661], ["La", "4i", 0.4963, 0, 0.7987], ["Co", "2a", 0, 0, 0], ["Cu", "4i", 0.3376, 0, 0.2672]]}}, "notes_on_the_results": {"notes": ["The magnetic order is undecided, since a rougher run with opposed spins, which are slight within the atomic spheres, ended near or below parallel spins and wasn't followed up. DFT often gives a metal weak moments that the real one lacks, so this one's may not be real."]}, "run_times": {"relaxation_and_ground_state": ["The learned potential PET-OMat, first guess at the structure, which DFT may not use (11 atoms): 9 s on 4 vCPUs (AMD EPYC).", "r²SCAN single point, 2 runs (11 atoms): 44 s (120 k-points, light settings) and 57 s (36 k-points, spin-polarised) on 4 vCPUs (Intel Xeon).", "r²SCAN single point, 12 runs (11 atoms): from 11 s (270 k-points) to 3.2 min (270 k-points, spin-polarised) on 16 vCPUs, summing to 9.6 min.", "r²SCAN relaxation, 2 runs (11 atoms, 120 k-points): 86 s (7 steps) and 2.1 min (spin-polarised, 8 steps) on 16 vCPUs.", "r²SCAN single point with band energies (11 atoms, 270 k-points, bands at 204 k-points, spin-polarised): 3.8 min on 16 vCPUs (Intel Xeon).", "Together these used 4.6 vCPU-hours."]}}